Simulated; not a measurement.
{"formula": "SrCr(PO4)2", "space_group": "C2/m", "property": "magnetic ordering temperature, exchange couplings and magnons", "method": {"name": "r²SCAN+U (U = 1 eV on Cr) fit to collinear orders' energies, with a classical Monte Carlo", "program": "The DFT code and UppASD 6.0.2", "known_error": "On oxides and fluorides with a U it was mostly too low, and came within a quarter of the measured ordering temperature for 7 of 9 in our first test but only 1 of 11 in a second, where it gave 0.1 to 2 times the measured one, and it was far too high for a ferromagnetic iodide."}, "notes": ["These values belong to the calculated collinear order, which may well not be the real one, and another order would have others.", "The couplings are from the energies of collinear orders, with the relaxed crystal held. 10 runs were made, in cells of up to 24 atoms. The k-meshes have 64 to 72 points.", "The model leaves out anisotropy, which can hold a collinear order against a small gain.", "The Curie–Weiss temperature is much rougher than an ordering temperature, and can have the wrong sign where couplings compete.", "A coupling's neighbours are the number of such pairs that an atom of its first site has, on average.", "With the same couplings, quantum spins S would have mean-field and Curie–Weiss temperatures (S + 1)/S times as large as these classical ones.", "With a U the couplings and magnons may still be too strong. Classical spins order too low, which can hide that in the temperature.", "The remaining notes are on the crystal's structure and ground state.", "r²SCAN+U can choose the wrong magnetic order, or give one to a crystal that really has none."], "caution": "Some of these results are doubtful; see the notes after them.", "structure": {"cell": {"a": 7.847, "b": 5.166, "c": 7.358, "beta": 94.75}, "sites": [["Sr", "2a", 0, 0, 0], ["Cr", "2c", 0, 0, 0.5], ["P", "4i", 0.3713, 0, 0.7123], ["O", "4i", 0.2327, 0, 0.5494], ["O", "4i", 0.3074, 0, 0.9], ["O", "8j", 0.0192, 0.2544, 0.3086]], "relaxed_in": "r²SCAN+U (U = 1 eV on Cr)", "starting_structure": "a calculated one from the Open Quantum Materials Database"}, "values": {"curie_temperature_K": null, "mean_field_temperature_K": null, "curie_weiss_temperature_K": 30, "model_keeps_the_order": false, "magnon_bandwidth_meV": null, "mean_spins_with_what_they_induce_μB": {"Cr": 2.0}, "chief_couplings": [{"pair": "Cr–Cr", "distance_Å": 4.7, "neighbours": 4, "J_meV": 3.07}, {"pair": "Cr–Cr", "distance_Å": 5.17, "neighbours": 2, "J_meV": -2.27}, {"pair": "Cr–Cr", "distance_Å": 7.36, "neighbours": 2, "J_meV": -0.02}, {"pair": "Cr–Cr", "distance_Å": 8.45, "neighbours": 4, "J_meV": -0.01}, {"pair": "Cr–Cr", "distance_Å": 8.99, "neighbours": 4, "J_meV": 0.0}]}, "ground_state": {"method": "r²SCAN+U", "program": "dft", "energy_above_hull_meV_per_atom": 11, "magnetic_order": "ferromagnetic", "kind_of_order_is_decided_in_this_method": false}, "notes_on_the_results": {"notes": ["They are fitted to E = −Σ J e·e over pairs of unit vectors, so a positive J favours parallel spins. There are 5 couplings, out to 9.0 Å, which take in those of longer bonds. The fit has no separate term for 2 bonds within that reach. They have as many terms as there are energies, so nothing tests the fit.", "All of one atom's couplings add up to: Cr +7.65 meV.", "Cooled in UppASD, the model ends in a spiral with a period of about 12 Å, 0.56 meV per spin below this order. That gain is 12.7% of the cooled state's energy. In that state the Cr–Cr pairs at 4.70 Å that are parallel in this order have a mean cosine of +0.67, and the Cr–Cr pairs at 5.17 Å that are parallel in this order have a mean cosine of −0.10.", "In a classical Monte Carlo (UppASD) the cooled state orders at 11 K, against 33 K in mean field. Since that state isn't the collinear order that was calculated, neither of its temperatures is given as a value.", "The remaining notes are on the crystal's structure and ground state.", "The magnetic order is undecided, since the lowest states are too close to rank with confidence.", "The gap depends on the order: in r²SCAN+U and on the same k-points, another state, with opposed spins and no net moment, has a gap that is 0.37 eV wider.", "In our tests on oxides of tetravalent or pentavalent Cr, so narrow a gap in r²SCAN with a U was typically a quarter of HSE06's. So it may be several times too narrow, though the only one that we could set against measurement was too wide."]}, "run_times": {"this_property": ["r²SCAN+U single point, 10 runs (24 atoms, spin-polarised): from 10 s (64 k-points) to 23 s (72 k-points) on 16 vCPUs (AMD EPYC), summing to 2.4 min.", "UppASD, classical Heisenberg Monte Carlo temperature scan with the model's ground state (1 spin and 8 couplings per cell, supercells of some thousands of spins): 34 s on 16 vCPUs (AMD EPYC).", "Together these used 47 vCPU-minutes."]}}